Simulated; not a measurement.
{"formula": "C6H4O2N2", "space_group": "P-1", "property": "refractive index and optical absorption", "method": {"name": "r²SCAN+rVV10 by independent particles, moved to HSE06's gap, without excitons, local fields, phonons or spin–orbit coupling", "program": "dft", "known_error": "In our tests on three crystals of molecules or rare-gas atoms the refractive index was 6 to 9% too high, partly because their relaxed cells are denser than the measured ones."}, "notes": ["Local fields, which are strong in a molecule or a molecular ion, would lower the index most along its bonds, and can halve the birefringence, though they hardly changed a carbonate's.", "The onsets rest on HSE06's gap, which is too narrow in such crystals, and leave out excitons, which lower a real edge and so take back much of that error, or reverse it. In our two tests, that gap lay 0.3 and 0.4 eV above the measured edge of absorption.", "Coordinates of k are in the reciprocal axes of the conventional cell.", "The remaining notes are on the crystal's structure and ground state.", "In a crystal of molecules, the gap in r²SCAN+rVV10 was typically 35 to 45% narrower than by G₀W₀ in our tests."], "structure": {"cell": {"a": 6.554, "b": 7.179, "c": 7.492, "alpha": 115.45, "beta": 97.68, "gamma": 110.8}, "sites": [["C", "2i", 0.0403, 0.4051, 0.168], ["C", "2i", 0.1113, 0.965, 0.2312], ["C", "2i", 0.1231, 0.1587, 0.8703], ["C", "2i", 0.2012, 0.7224, 0.9377], ["C", "2i", 0.2031, 0.3496, 0.0775], ["C", "2i", 0.2725, 0.9069, 0.1367], ["H", "2i", 0.1783, 0.1122, 0.3899], ["H", "2i", 0.2435, 0.1146, 0.797], ["H", "2i", 0.3188, 0.6717, 0.8638], ["H", "2i", 0.4561, 1.013, 0.2273], ["O", "2i", 0.1166, 0.7166, 0.5037], ["O", "2i", 0.4034, 0.649, 0.3863], ["N", "2i", 0.1616, 0.5926, 0.36], ["N", "2i", 0.4189, 0.4951, 0.2088]], "relaxed_in": "r²SCAN+rVV10", "starting_structure": "a measured one from the Crystallography Open Database"}, "values": {"refractive_index_at_long_wavelengths": 1.96, "electronic_permittivity": 3.82, "refractive_index_at_589_nm": 2.13, "refractive_index_at_589_nm_by_polarisation": {"at 26° from b": 1.49, "at 40° from a": 2.18, "at 51° from a": 2.57}, "birefringence_at_long_wavelengths": 0.776, "birefringence_at_589_nm": 1.078, "abbe_number": null, "onset_of_direct_absorption_at_1_per_μm_eV": 2.77, "onset_above_band_gap_eV": 0.09, "onset_of_direct_absorption_at_10_per_μm_eV": 2.89, "direct_absorption_at_589_nm_per_μm": 0, "efficiency_of_an_ideal_solar_cell_0.5_μm_thick_by_direct_absorption_percent": 6.3}, "ground_state": {"method": "r²SCAN+rVV10", "program": "dft", "energy_above_hull_meV_per_atom": 565, "magnetic_order": "none"}, "notes_on_the_results": {"notes": ["Every transition is moved up by 0.66 eV, which makes the least direct gap 2.72 eV, as in HSE06. The band gap in HSE06 is 2.68 eV, and without phonons nothing is absorbed between the two.", "The transition across r²SCAN+rVV10's least direct gap, at the zone-boundary point k = (0.5, 0, 0), is forbidden or nearly so: its Kane energy 2|p|²/m is under 0.01 eV. The first transition at that point whose mean Kane energy is 1 eV or more lies 1.87 eV higher.", "Some polarisation reaches 1 per μm at 2.74 eV, and at 2.98 eV all of them do, a spread of 0.24 eV. The first polarisation lies at 40° from a and the last at 25° from b, 89° apart.", "Up to 10 eV, the mean ε₂, smoothed by 0.1 eV, has 6 peaks, of which the lowest in energy and the most prominent are 7.4 at 3.1 eV, 4.1 at 4.7 eV, 4.4 at 5.5 eV and 3.7 at 8.0 eV.", "The mean index rises by 0.2502 from 656 to 486 nm, for an Abbe number of 4.5, which doesn't count, since the crystal absorbs at or near those wavelengths.", "Sunlight (AM1.5G) offers 4.2 mA/cm² above the band gap of 2.68 eV, of which a film 500 nm thick on a mirror, with no reflection at its front, absorbs 2.9. With only the radiative loss of a perfect absorber with that gap, a film's efficiency would be 6.3%.", "The remaining notes are on the crystal's structure and ground state.", "Another structure of this formula, a measured one (COD 2101803) in space group Fdd2, made of separate C₆H₄O₂N₂ molecules whose atoms are bonded differently, lies 161 meV per atom below the crystal."]}, "run_times": {"this_property": ["HSE06 single point with band energies (28 atoms, 36 k-points, bands at 7 k-points): 20 s on 16 vCPUs (AMD EPYC).", "r²SCAN+rVV10 single point with independent-particle optics (28 atoms, 72 k-points, 36-point k-mesh for the optics, 119 bands, k·p interpolation between the k-points): 18 s on 16 vCPUs (AMD EPYC).", "r²SCAN+rVV10 single point with independent-particle optics (28 atoms, 72 k-points, 1 k-point for the optics, 37 empty bands): 18 s on 16 vCPUs (AMD EPYC).", "Together these used 15 vCPU-minutes."]}}